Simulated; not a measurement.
{"formula": "Ti2CoRh", "space_group": "Fm-3m", "property": "orbital make-up of the electronic states", "method": {"name": "r²SCAN, with Löwdin's projections of the states", "program": "our DFT code", "known_error": "In our tests on 61 crystals, our DFT code and VASP agreed within 0.05 eV on a centre and 1 point on a share nine times in ten, but another choice of orbitals often changes a share by 10 to 60% of itself, and typically moves a centre by 0.1 eV, or by 0.3 for an early metal's d and 0.7 for a metal's p."}, "notes": ["Our DFT code projects the states on free atoms' orbitals, made orthogonal by Löwdin's method, and our own script averages over energy, so counts and shares are approximate.", "A shell's centre is the mean energy of the middle 80% of its filled states, over all its element's atoms, and its marks are the means around their 10% and 90% points. Its count includes its share of the bonds, so a formally empty shell has one too.", "Energies are from the Fermi level, and states are counted down to −12 eV, or −17 for Ti 3d. A shell may have gaps between its marks, so its centre is a mean and needn't be a level. Weight in a distant band can pull a mark far out, and the centre too.", "Densities of states are of both spins, and are converged to about 5%, except beside narrow peaks and in dips. Those at the Fermi level are averaged over about 0.1 eV, so beside a steep edge they take in its tail.", "The rest of the states lies in shells that aren't named, such as most elements' outer s, or in no orbital, as between the atoms. Most metals' empty p shells aren't projected on, so their neighbours' counts and shares take in part of that weight.", "The remaining notes are on the crystal's structure and ground state.", "r²SCAN puts the magnetic metals Cr, Fe and Co too low in energy beside many of their compounds, so one that has been made can seem unstable, most of all where that element is among its competing phases.", "r²SCAN can give a metal moments that are too large, or that the real one lacks, and can choose the wrong order."], "values": {"filled_shells": {"Ti 3d": {"electrons_per_atom": 2.9, "centre_eV": -2.51, "lower_mark_eV": -4.7, "upper_mark_eV": -0.4}, "Co 3d": {"electrons_per_atom": 7.8, "centre_eV": -2.66, "lower_mark_eV": -4.3, "upper_mark_eV": -1.5}, "Rh 4d": {"electrons_per_atom": 8.2, "centre_eV": -3.86, "lower_mark_eV": -4.9, "upper_mark_eV": -2.3}}, "states_at_the_fermi_level_per_eV_per_atom": 0.66, "mean_states_per_eV_per_atom_in_ranges_from_the_fermi_level": {"−1.5 to 0 eV": 0.54, "−0.3 to 0 eV": 0.61, "0 to 0.3 eV": 0.83, "0 to 1.5 eV": 1.56}, "shares_at_the_fermi_level_percent": {"Ti 3d": 68, "Rh 4d": 11, "Co 3d": 8, "the rest": 13}, "states_at_the_fermi_level_per_eV_per_atom_of_its_element": {"Ti 3d": 0.89, "Co 3d": 0.21, "Rh 4d": 0.28}}, "structure": {"cell": {"a": 6.095}, "sites": [["Ti", "8c", 0.25, 0.25, 0.25], ["Co", "4a", 0, 0, 0], ["Rh", "4b", 0.5, 0.5, 0.5]], "relaxed_in": "r²SCAN", "starting_structure": "a calculated one from the Alexandria database"}, "ground_state": {"method": "r²SCAN", "program": "our DFT code", "energy_above_hull_meV_per_atom": 23, "magnetic_order": "ferromagnetic"}, "notes_on_the_results": {"notes": ["Within 1.5 eV of the Fermi level the density of states, per eV and atom and averaged over about 0.1 eV, is highest (2.24) at +0.85 eV. Within 1.5 eV of the Fermi level it is lowest (0.42) at −0.95 eV."]}, "run_times": {"this_property": ["Our DFT code, r²SCAN single point with density of states (4 atoms, 10×10×10 k-mesh, 19×19×19 k-mesh for the density of states, spin-polarised): 25 s on 4 vCPUs (AMD EPYC)."]}}